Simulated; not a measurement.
{"formula": "VPd6Te", "space_group": "P4/mmm", "property": "electric field gradients and quadrupole couplings", "method": {"name": "r²SCAN", "program": "our DFT code", "known_error": "In our tests on 74 crystals, none a known magnet or with a U, 83 quadrupole couplings lay typically 10% from the measured ones, but small ones can be far off, and in four salts with nearly degenerate d orbitals Fe's Mössbauer splittings were mostly 1.6 to 3 times too large."}, "notes": ["The gradients are for atoms at rest. Vzz is the tensor's principal value of largest size. A coupling is the size of eQVzz/h, for the isotope's tabulated quadrupole moment Q (Stone, IAEA, INDC(NDS)-0833, 2021). A site's number counts its element's sites in the structure's order.", "Spin–orbit coupling is left out, which can move the gradients at and beside Te. In our tests it moved some heavy elements' by next to nothing, and Bi's in Bi₂Se₃ by over half.", "The gradients are those of the magnetic state, whose order, uneven filling of the orbitals or slight distortion can give a site a gradient or an asymmetry that the structure's symmetry forbids. Where it makes a site's atoms differ, the largest is given. An NQR line leaves out the hyperfine field of that order, which would split it.", "The remaining notes are on the crystal's structure and ground state.", "r²SCAN can give a metal moments that are too large, or that the real one lacks, and can choose the wrong order."], "caution": "Some of these results are doubtful; see the notes after them.", "values": {"sites": {"V": {"Vzz_1e21_V_per_m2": -2.8, "asymmetry": 0.0, "Vzz_axis": "along c", "isotope": "51V", "quadrupole_coupling_size_MHz": 3.52, "highest_NQR_line_MHz": 0.755}, "Pd1": {"Vzz_1e21_V_per_m2": -6.75, "asymmetry": 0.0, "isotope": "105Pd", "quadrupole_coupling_size_MHz": 108, "highest_NQR_line_MHz": 32.3}, "Pd2": {"Vzz_1e21_V_per_m2": -7.46, "asymmetry": 0.0, "isotope": "105Pd", "quadrupole_coupling_size_MHz": 119, "highest_NQR_line_MHz": 35.7}, "Pd3": {"Vzz_1e21_V_per_m2": -8.01, "asymmetry": 0.01, "isotope": "105Pd", "quadrupole_coupling_size_MHz": 128, "highest_NQR_line_MHz": 38.4}, "Te": {"Vzz_1e21_V_per_m2": 7.84, "asymmetry": 0.0}}}, "structure": {"cell": {"a": 3.959, "c": 7.997}, "sites": [["V", "1a", 0, 0, 0], ["Pd", "1c", 0.5, 0.5, 0], ["Pd", "1d", 0.5, 0.5, 0.5], ["Pd", "4i", 0, 0.5, 0.2336], ["Te", "1b", 0, 0, 0.5]], "relaxed_in": "r²SCAN", "starting_structure": "a calculated one from the Alexandria database"}, "ground_state": {"method": "r²SCAN", "program": "our DFT code", "energy_above_hull_meV_per_atom": 54, "magnetic_order": "antiferromagnetic", "kind_of_order_is_decided_in_this_method": false}, "notes_on_the_results": {"notes": ["By Löwdin's projections, V's d orbitals hold 3.64 electrons, and dxy + dx²−y² − (dxz + dyz)/2 − dz² is −0.20, with z along the axis of Vzz. These counts move charge from anions to cations, so they compare only between sites with like neighbours, and to about 0.03 electron. A positive imbalance makes Vzz more positive, but uneven p orbitals, which aren't counted, often outweigh it.", "The gradient at Pd1, Pd2 and Pd3 is what is left of large parts that cancel. In our repeats of gradients over 0.3 × 10²¹ V/m² that passed our other checks, our DFT code's and VASP's sizes differed by over a quarter at 3 of 36 sites of Pd and 12 of 55 of Pt.", "At Pd1, Pd2, Pd3 and Te, a coarser mesh of k-points may change the gradient by up to a quarter, or by 0.04 × 10²¹ V/m² where it is small.", "The remaining notes are on the crystal's structure and ground state.", "The magnetic order is undecided, since the lowest states are too close to rank with confidence."]}, "run_times": {"this_property": ["Our DFT code, r²SCAN single point with electric field gradients, 2 runs (16 atoms, spin-polarised): 71 s (392 k-points) and 80 s (720 k-points) on 16 vCPUs (AMD EPYC).", "Our DFT code, r²SCAN single point (16 atoms, 392 k-points, spin-polarised): 62 s on 16 vCPUs (AMD EPYC).", "Together these used 57 vCPU-minutes."]}}